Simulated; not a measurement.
{"formula": "Sr2Cu3AgGe4", "space_group": "P-4m2", "property": "electric field gradients and quadrupole couplings", "method": {"name": "r²SCAN", "program": "dft", "known_error": "In our tests on 74 crystals, 83 quadrupole couplings of various elements lay typically 10% from the measured ones, and within 25% four times in five, though small ones can be far off."}, "caution": "Some of these results are doubtful; see the notes after them.", "structure": {"cell": {"a": 4.309, "c": 10.329}, "sites": [["Sr", "2g", 0, 0.5, 0.252], ["Cu", "1a", 0, 0, 0], ["Cu", "2g", 0, 0.5, 0.6239], ["Ag", "1b", 0.5, 0.5, 0], ["Ge", "1c", 0.5, 0.5, 0.5], ["Ge", "1d", 0, 0, 0.5], ["Ge", "2g", 0, 0.5, 0.8623]], "relaxed_in": "r²SCAN", "starting_structure": "a calculated one from the Alexandria database"}, "values": {"sites": null}, "ground_state": {"method": "r²SCAN", "program": "dft", "energy_above_hull_meV_per_atom": 63, "magnetic_order": "none"}, "notes_on_the_results": {"notes": ["The gradients are for atoms at rest. Vzz is the tensor's principal value of largest size, in 10²¹ V/m², and η its asymmetry. C_Q is the size of eQVzz/h, for ⁶³Cu, which has spin 3/2 and Q = −220 mb (Stone, IAEA, INDC(NDS)-0833, 2021). A site's number counts its element's sites in the structure's order. None is given as a value, since a gradient at Cu didn't settle.", "The gradient at Cu1 didn't settle, since its Vzz of about −0.06 changes by 0.04 on a coarser mesh of k-points.", "At Cu2, Vzz = −0.83 along c (towards a neighbouring Ge) and η = 0.03, so ⁶³Cu has C_Q = 4.39 MHz and its NQR line at 2.20 MHz.", "By Löwdin's projections, Cu2's d orbitals hold 9.67 electrons, and dxy + dx²−y² − (dxz + dyz)/2 − dz² is −0.01, with z along the axis of Vzz. These counts move charge from anions to cations, so they compare only between sites with like neighbours, and to about 0.03 electron. A positive imbalance makes Vzz more positive, but uneven p orbitals, which aren't counted, often outweigh it.", "Vzz at other sites: Sr +2.10, Ag +0.21, Ge1 −10.3, Ge2 −10.6, Ge3 +1.29.", "At another element's site that isn't called unsure, a coarser mesh of k-points may change the gradient by up to a quarter, or by 0.04 × 10²¹ V/m² where it is small."]}, "run_times": {"this_property": ["r²SCAN single point with electric field gradients (10 atoms, 2,048 k-points): 31 s on 16 vCPUs (AMD EPYC).", "r²SCAN single point with electric field gradients (10 atoms, 968 k-points): 53 s on 4 vCPUs (AMD EPYC).", "r²SCAN single point (10 atoms, 486 k-points): 44 s on 4 vCPUs (AMD EPYC).", "Together these used 15 vCPU-minutes."]}}